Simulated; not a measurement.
{"property": "migration barrier of a dopant or an impurity", "host": "HfSiO4", "host_structure": "zircon-type", "guest": "N", "defect": "interstitial N", "charge": 3, "unpaired_electrons": 0, "choice_of_charge": "A rough first look in r²SCAN tried the charges +3, +1, −1 and −3. This one was taken as the lowest of those over part of the gap. It needn't be the stable one at a given Fermi level.", "definition": "The highest point of the lowest path that was found on which the guest can travel without end in at least one direction, counted from the defect's lowest form (a form is a relaxed local minimum), at a fixed charge and spin. As for diffusion in equilibrium, the path needn't pass through that form, though a guest that starts there has to get out of it first. The guest may take a host atom's site while that atom stays beside it (within 3.3 Å for the lowest form, unless the path has a lower one, and about 4.7 Å on the way, or 0.3 Å more in the larger cell). It leaves out the energy to form the defect, and any trapping at others.", "method": "Plane-wave PAW DFT in our DFT code, on the host's r²SCAN lattice, with the supercell fixed and all atoms free. Forms were relaxed from many starts and joined by climbing-image elastic bands, in r²SCAN at 420 eV, in 96 sites with one mean-value k-point. The search then went on from its low forms and hops in 324 sites with the Γ point. In all it took 101 relaxations and 95 bands in r²SCAN. r²SCAN's barrier is from single points on the deciding structures, at 520 eV with one mean-value k-point. HSE06's adds to each of those the change from r²SCAN to HSE06 in the 96-site cell, where both relaxed the forms and the bands. HSE06 had no search of its own. The barrier has no spin polarisation. Single points at 420 eV, with the searches' k-points, then tested the lowest form and the highest saddle against r²SCAN's triplet and, if that lay under 2.5 eV above, against a start with opposite spins. Warnings about magnetism can come from those. A charged cell has a uniform background, and no correction, which would nearly cancel in a barrier. There is no zero-point, thermal, spin–orbit or added dispersion term.", "known_errors": "Against measured barriers of interstitials, r²SCAN missed 13 in covalent semiconductors, mostly silicon, by 0.11 eV on average (at worst 0.75 too low); 5 of H, Li and He in TiO₂, SnO₂ and In₂O₃ by 0.42 eV on average (at worst 1.15 too low); and 10 loosely measured ones, most in nitrides, by 0.43 eV on average (at worst 1.15 too low). HSE06 did about as well. None was of a halogen or in HfO₂, ZrO₂ or Al₂O₃, and a measured barrier can include trapping or be along a harder direction. The search can miss a lower form or path. A second one, with other random starts and twice the effort, moved 3 of 97 barriers by over 0.1 eV. VASP, on the same structures, came within 0.02 eV of 18 r²SCAN barriers of closed-shell defects in hosts with a gap, on average, and 0.11 at worst.", "migration_barrier_eV": {"r2SCAN": 2.48, "HSE06": 2.66}, "r2SCAN_barrier_is_for_travel": "in all three dimensions", "directions": {"about": "These are r²SCAN's as relaxed, and those by extent count from form A. Directions and planes are in the conventional cell, and stand for their equivalents, which together may span more dimensions than one path does. All but the lowest had a lighter search, and so are upper bounds.", "r2SCAN_barriers_by_extent_of_travel_eV": {"in all three dimensions": 2.48}}, "path": {"about": "Structures and energies here are r²SCAN's as relaxed, before the final single points, and energies count from form A. A letter stands for all of a form's copies by symmetry, and a hop may be taken either way. Up to five of the lowest forms are listed, with those on the path. Other atoms than those named may lie well off their sites.", "forms": {"A": {"r2SCAN_energy_eV": 0.0, "is": "N between the sites, with a displaced Si atom 3.1 Å from it. Nearest to the guest are 2 O at 1.25 to 1.26 Å."}, "B": {"r2SCAN_energy_eV": 1.07, "is": "N between the sites. Nearest to the guest are 2 O at 1.23 to 1.30 Å."}, "C": {"r2SCAN_energy_eV": 1.24, "is": "N between the sites. Nearest to the guest are 2 O at 1.22 to 1.35 Å."}, "D": {"r2SCAN_energy_eV": 1.7, "is": "N between the sites. Nearest to the guest are 2 O at 1.23 to 1.36 Å."}, "E": {"r2SCAN_energy_eV": 2.15, "is": "N between the sites. Nearest to the guest are 1 O at 1.14 Å."}}, "hops": [{"hop": 1, "between": ["A", "A"], "largest_moves": "N by 2.3 Å, Si by 1.9 Å and Si by 1.9 Å", "r2SCAN_energies_along_it_eV": [0.0, 0.89, 1.14, 1.73, 2.18, 2.48, 1.65, 1.05, 1.07, 0.62, 0.0], "is_the_highest": true}], "a_sequence_of_hops_that_repeats": [1], "at_the_highest_saddle": "Nearest to the guest are 1 O at 1.21 Å and 1 O at 1.45 Å."}, "r2SCAN_as_relaxed_by_sites_in_the_supercell_eV": {"96": 2.53, "324": 2.48, "96, for the larger cell's form and saddle": 2.53}, "structures": {"about": "The cells are the host's r²SCAN ones. The atoms are those within 4.5 Å of the guest, in Å from it, as r²SCAN relaxed them. The saddle needn't lie beside the lowest form.", "space_group": "I4_1/amd (141)", "conventional_cell_ang": [[6.582, 0.0, 0.0], [0.0, 6.582, 0.0], [0.0, 0.0, 5.971]], "supercell_ang": [[-9.872, 9.872, 8.957], [9.872, -9.872, 8.957], [9.872, 9.872, -8.957]], "lowest_form": ["N 0.00 0.00 0.00", "O -0.65 -0.98 -0.44", "O 0.16 0.07 1.25", "O -0.75 2.29 -0.13", "O 1.82 -1.36 -0.86", "Si 0.48 2.13 -1.20", "O 0.51 0.93 -2.31", "O 1.69 2.14 -0.10", "O -2.81 0.08 0.73", "O 0.72 -2.44 1.45", "Hf 0.49 2.29 1.79", "Hf 0.54 -1.11 -2.78", "Si 1.81 -2.45 0.30", "Hf -2.90 -1.12 -1.17", "O -2.77 0.94 -1.59", "O -1.58 2.17 2.20", "O -1.58 -1.20 2.86", "Si -2.80 -1.14 1.80", "O -1.56 -1.12 -3.02", "Hf 0.45 -1.18 3.34", "Hf -2.83 2.19 0.30", "O -2.82 -2.35 0.70", "O 0.47 0.92 3.63", "O 3.81 0.05 0.64", "O 0.33 -3.15 -2.26", "O 2.50 -0.96 2.84", "O 2.56 2.12 2.20", "O 0.52 3.35 -2.28", "O 3.77 0.97 -1.65", "O 3.41 -2.38 0.83", "O 2.61 -1.11 -3.16", "Hf 3.90 -1.04 -1.35", "Si 3.74 -1.03 1.83", "Hf 3.79 2.19 0.29", "O 1.73 -4.05 -0.23", "Si -2.80 2.16 -2.68", "O -0.69 -4.45 -0.05"], "highest_saddle": ["N 0.00 0.00 0.00", "O 0.76 0.28 -0.90", "O -0.01 -1.44 0.17", "O -2.08 0.49 -0.70", "O -0.05 2.17 0.89", "Si 1.36 -1.57 1.31", "O 1.23 -0.28 2.24", "O -2.13 -0.34 1.61", "Si 1.22 2.43 0.00", "O -0.88 -1.59 -2.14", "Hf -2.30 -1.62 -0.27", "O 2.39 -1.60 0.09", "Hf 1.26 -1.77 -1.89", "Hf -2.17 1.78 1.26", "O 2.41 1.83 0.81", "Si -2.09 1.74 -1.78", "O -0.83 1.69 -2.80", "O 1.20 2.94 -1.47", "Hf 1.18 1.79 2.82", "O -2.12 2.94 -0.68", "O -0.91 1.70 3.14", "Si -2.11 -1.55 2.71", "O 1.18 -0.33 -3.59", "O 1.17 -2.78 2.30", "O -2.11 -2.76 1.62", "Hf 1.18 1.84 -3.41", "O 1.14 -3.68 -1.34", "Si -2.09 -1.56 -3.24", "O -0.88 -1.54 3.77", "O 3.26 -1.55 -2.21", "O -2.11 -3.64 -0.69", "O -3.33 -1.56 -2.17"]}, "warnings_in_any_run_including_those_set_aside": {"cutoff_below_recommended": "The cutoff of 420 eV is below the recommended 500 eV.", "changed_orbitals": "An atom's p, d or f electrons moved to other orbitals or atoms between two SCF runs.", "neb_end_point": "The first end point is at least 0.389 eV higher than another geometry on the same side of the energy maximum, so the barrier from this end point is underestimated.", "lost_moment": "An atom or the cell lost its initial magnetic moment."}, "run_times": ["a first look at one charge, with several r²SCAN relaxations side by side, in our DFT code (97 atoms): 687 s on 16 vCPUs (AMD EPYC).", "a stretch of the search, which is many r²SCAN relaxations and elastic bands, in our DFT code, 6 runs (97 to 325 atoms): 590 to 6,627 s each on 16 vCPUs (AMD EPYC).", "r²SCAN single point, in our DFT code, 2 runs (97 atoms): 25 to 27 s each on 16 vCPUs (AMD EPYC).", "r²SCAN single point, at the higher cutoff and on the finer mesh, in our DFT code, 2 runs (325 atoms): 159 to 171 s each on 16 vCPUs (AMD EPYC).", "relaxations in r²SCAN and then in HSE06, in our DFT code (97 atoms): 143 s on 16 vCPUs (AMD EPYC).", "elastic bands in r²SCAN and then in HSE06, with their ends' relaxations, in our DFT code (97 atoms): 1,189 s on 16 vCPUs (AMD EPYC).", "HSE06 single point, in our DFT code (97 atoms): 71 s on 16 vCPUs (AMD EPYC).", "r²SCAN single points that test a closed shell against spin-polarised states, in our DFT code (325 atoms): 600 s on 16 vCPUs (AMD EPYC).", "r²SCAN and HSE06 single points that test a closed shell against spin-polarised states, in our DFT code, 2 runs (97 atoms): 408 to 487 s each on 16 vCPUs (AMD EPYC)."]}